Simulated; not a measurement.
{"series": "Ions by the loss of Me from SiMeₙ(vinyl), in the gas", "what_changes": "the number of Me ligands, n", "about": "These values are gathered from the members' own records, and the series may have further members that aren't given here. A pair of members is compared in the methods that have both. The methods disagree on it if two put it in opposite orders, each by more than any stated margin, and it's otherwise too close to tell if one is within that margin. Signs are counted likewise. A percentage is null where the mean size is within the margin. Agreement between methods doesn't show that they're right.", "quantities": [{"quantity": "the threshold at 0 K of dissociative attachment, with the electron on what is lost, in eV", "methods_and_checks": ["A threshold is the least energy that an electron has to bring for the parts at rest, with no barrier or resonance calculated, and a negative one means that the step gives out energy. Single points in PySCF, in a triple-zeta basis with diffuse functions (quadruple zeta for CCSD(T)), on ωB97X-D3(BJ) structures, with a shared spin–orbit shift and, unless the value is vertical, zero-point energy. A member may never have been made. Each ion has the lowest form that any start reached. Other isomers weren't searched for, and may lie lower. Thresholds of attachment aren't checked against measurements."], "members": [{"member": "e⁻ + SiMe(vinyl) → Si(vinyl) + CH3⁻", "ωB97M-V": 3.16, "PBE0-D3(BJ)": 3.11, "r²SCAN-D4": 2.97, "B2GP-PLYP-D3(BJ)": 3.16, "CCSD(T)": 3.1}, {"member": "e⁻ + SiMe2(vinyl) → SiMe(vinyl) + CH3⁻", "ωB97M-V": 2.47, "PBE0-D3(BJ)": 2.86, "r²SCAN-D4": 2.9, "B2GP-PLYP-D3(BJ)": 2.64, "CCSD(T)": 2.53}, {"member": "e⁻ + SiMe3(vinyl) → SiMe2(vinyl) + CH3⁻", "ωB97M-V": 3.89, "PBE0-D3(BJ)": 3.76, "r²SCAN-D4": 3.63, "B2GP-PLYP-D3(BJ)": 3.83, "CCSD(T)": 3.81}], "agreement": {"margin": 0.05, "all methods": {"on_each_member's_sign": {"agree": 3, "disagree": 0}, "on_each_pair's_order": {"agree": 3, "disagree": 0}}, "PBE0-D3(BJ) against ωB97M-V": {"on_each_member's_sign": {"agree": 3, "disagree": 0}, "on_each_pair's_order": {"agree": 3, "disagree": 0}, "mean_difference": 0.07, "mean_absolute_difference_as_percent_of_the_mean_size": 6.0, "mean_absolute_difference_in_changes_between_members_as_percent_of_their_mean_size": 36.6}, "r²SCAN-D4 against ωB97M-V": {"on_each_member's_sign": {"agree": 3, "disagree": 0}, "on_each_pair's_order": {"agree": 3, "disagree": 0}, "mean_difference": -0.00667, "mean_absolute_difference_as_percent_of_the_mean_size": 9.2, "mean_absolute_difference_in_changes_between_members_as_percent_of_their_mean_size": 48.6}, "B2GP-PLYP-D3(BJ) against ωB97M-V": {"on_each_member's_sign": {"agree": 3, "disagree": 0}, "on_each_pair's_order": {"agree": 3, "disagree": 0}, "mean_difference": 0.0367, "mean_absolute_difference_as_percent_of_the_mean_size": 2.4, "mean_absolute_difference_in_changes_between_members_as_percent_of_their_mean_size": 16.2}, "CCSD(T) against ωB97M-V": {"on_each_member's_sign": {"agree": 3, "disagree": 0}, "on_each_pair's_order": {"agree": 3, "disagree": 0}, "mean_difference": -0.0267, "mean_absolute_difference_as_percent_of_the_mean_size": 2.1, "mean_absolute_difference_in_changes_between_members_as_percent_of_their_mean_size": 9.9}}}, {"quantity": "the threshold at 0 K of dissociative ionisation, in eV", "methods_and_checks": ["A threshold is the least energy that an electron has to bring for the parts at rest, with no barrier or resonance calculated, and a negative one means that the step gives out energy. Single points in PySCF, in a triple-zeta basis with diffuse functions (quadruple zeta for CCSD(T)), on ωB97X-D3(BJ) structures, with a shared spin–orbit shift and, unless the value is vertical, zero-point energy. A member may never have been made. Each ion has the lowest form that any start reached. Other isomers weren't searched for, and may lie lower. The check that follows covers only the members that are marked as within it. On 16 measured thresholds of dissociative ionisation (of halomethanes, three hydrides and three carbonyls), ωB97M-V is off by a mean of 0.25 eV (2.1%), which passes the limit of 3% that was set beforehand, as do its trends."], "members": [{"member": "e⁻ + SiMe(vinyl) → Si(vinyl)⁺ + CH3 + 2 e⁻", "ωB97M-V": 9.79, "PBE0-D3(BJ)": 9.9, "r²SCAN-D4": 9.8, "B2GP-PLYP-D3(BJ)": 9.84, "CCSD(T)": 9.95}, {"member": "e⁻ + SiMe2(vinyl) → SiMe(vinyl)⁺ + CH3 + 2 e⁻", "ωB97M-V": 10.24, "PBE0-D3(BJ)": 10.3, "r²SCAN-D4": 10.2, "B2GP-PLYP-D3(BJ)": 10.19, "CCSD(T)": 10.39}, {"member": "e⁻ + SiMe3(vinyl) → SiMe2(vinyl)⁺ + CH3 + 2 e⁻", "ωB97M-V": 9.94, "PBE0-D3(BJ)": 9.88, "r²SCAN-D4": 9.77, "B2GP-PLYP-D3(BJ)": 9.85, "CCSD(T)": 10.05}], "agreement": {"margin": 0.05, "all methods": {"on_each_member's_sign": {"agree": 3, "disagree": 0}, "on_each_pair's_order": {"agree": 2, "disagree": 0, "too_close_to_tell": 1}}, "PBE0-D3(BJ) against ωB97M-V": {"on_each_member's_sign": {"agree": 3, "disagree": 0}, "on_each_pair's_order": {"agree": 2, "disagree": 0, "too_close_to_tell": 1}, "mean_difference": 0.0367, "mean_absolute_difference_as_percent_of_the_mean_size": 0.8, "mean_absolute_difference_in_changes_between_members_as_percent_of_their_mean_size": 37.8}, "r²SCAN-D4 against ωB97M-V": {"on_each_member's_sign": {"agree": 3, "disagree": 0}, "on_each_pair's_order": {"agree": 2, "disagree": 0, "too_close_to_tell": 1}, "mean_difference": -0.0667, "mean_absolute_difference_as_percent_of_the_mean_size": 0.7, "mean_absolute_difference_in_changes_between_members_as_percent_of_their_mean_size": 40.0}, "B2GP-PLYP-D3(BJ) against ωB97M-V": {"on_each_member's_sign": {"agree": 3, "disagree": 0}, "on_each_pair's_order": {"agree": 2, "disagree": 0, "too_close_to_tell": 1}, "mean_difference": -0.03, "mean_absolute_difference_as_percent_of_the_mean_size": 0.6, "mean_absolute_difference_in_changes_between_members_as_percent_of_their_mean_size": 31.1}, "CCSD(T) against ωB97M-V": {"on_each_member's_sign": {"agree": 3, "disagree": 0}, "on_each_pair's_order": {"agree": 3, "disagree": 0}, "mean_difference": 0.14, "mean_absolute_difference_as_percent_of_the_mean_size": 1.4, "mean_absolute_difference_in_changes_between_members_as_percent_of_their_mean_size": 11.1}}}, {"quantity": "the threshold at 0 K of dissociative attachment, with the electron on what remains, in eV", "methods_and_checks": ["A threshold is the least energy that an electron has to bring for the parts at rest, with no barrier or resonance calculated, and a negative one means that the step gives out energy. Single points in PySCF, in a triple-zeta basis with diffuse functions (quadruple zeta for CCSD(T)), on ωB97X-D3(BJ) structures, with a shared spin–orbit shift and, unless the value is vertical, zero-point energy. A member may never have been made. Each ion has the lowest form that any start reached. Other isomers weren't searched for, and may lie lower. Thresholds of attachment aren't checked against measurements."], "members": [{"member": "e⁻ + SiMe(vinyl) → Si(vinyl)⁻ + CH3", "ωB97M-V": 2.24, "PBE0-D3(BJ)": 1.86, "r²SCAN-D4": 1.57, "B2GP-PLYP-D3(BJ)": 2.07, "CCSD(T)": 2.04}, {"member": "e⁻ + SiMe2(vinyl) → SiMe(vinyl)⁻ + CH3", "ωB97M-V": 1.89, "PBE0-D3(BJ)": 1.92, "r²SCAN-D4": 1.76, "B2GP-PLYP-D3(BJ)": 1.92, "CCSD(T)": 1.86}, {"member": "e⁻ + SiMe3(vinyl) → SiMe2(vinyl)⁻ + CH3", "ωB97M-V": 2.89, "PBE0-D3(BJ)": 2.82, "r²SCAN-D4": 2.65, "B2GP-PLYP-D3(BJ)": 2.85, "CCSD(T)": 2.81}], "agreement": {"margin": 0.05, "all methods": {"on_each_member's_sign": {"agree": 3, "disagree": 0}, "on_each_pair's_order": {"agree": 2, "disagree": 1}}, "PBE0-D3(BJ) against ωB97M-V": {"on_each_member's_sign": {"agree": 3, "disagree": 0}, "on_each_pair's_order": {"agree": 2, "disagree": 1}, "mean_difference": -0.14, "mean_absolute_difference_as_percent_of_the_mean_size": 6.8, "mean_absolute_difference_in_changes_between_members_as_percent_of_their_mean_size": 41.0}, "r²SCAN-D4 against ωB97M-V": {"on_each_member's_sign": {"agree": 3, "disagree": 0}, "on_each_pair's_order": {"agree": 2, "disagree": 1}, "mean_difference": -0.347, "mean_absolute_difference_as_percent_of_the_mean_size": 14.8, "mean_absolute_difference_in_changes_between_members_as_percent_of_their_mean_size": 54.0}, "B2GP-PLYP-D3(BJ) against ωB97M-V": {"on_each_member's_sign": {"agree": 3, "disagree": 0}, "on_each_pair's_order": {"agree": 3, "disagree": 0}, "mean_difference": -0.06, "mean_absolute_difference_as_percent_of_the_mean_size": 3.4, "mean_absolute_difference_in_changes_between_members_as_percent_of_their_mean_size": 20.0}, "CCSD(T) against ωB97M-V": {"on_each_member's_sign": {"agree": 3, "disagree": 0}, "on_each_pair's_order": {"agree": 3, "disagree": 0}, "mean_difference": -0.103, "mean_absolute_difference_as_percent_of_the_mean_size": 4.4, "mean_absolute_difference_in_changes_between_members_as_percent_of_their_mean_size": 17.0}}}]}